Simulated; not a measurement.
{"formula": "AcCuO3", "space_group": "Pm-3m", "property": "electric field gradients and quadrupole couplings", "method": {"name": "r²SCAN", "program": "dft", "known_error": "In our tests on 74 crystals, none a known magnet or with a U, 83 quadrupole couplings lay typically 10% from the measured ones, but small ones can be far off, and in four salts with nearly degenerate d orbitals Fe's Mössbauer splittings were mostly 1.6 to 3 times too large."}, "notes": ["The gradients are for atoms at rest. Vzz is the tensor's principal value of largest size. A coupling is the size of eQVzz/h, for the isotope's tabulated quadrupole moment Q (Stone, IAEA, INDC(NDS)-0833, 2021).", "The gradients are those of the magnetic state, whose order, uneven filling of the orbitals or slight distortion can give a site a gradient or an asymmetry that the structure's symmetry forbids. Where it makes a site's atoms differ, the largest is given. An NQR line leaves out the hyperfine field of that order, which would split it.", "The values leave out spin–orbit coupling.", "The remaining notes are on the crystal's structure and ground state.", "Without a U, r²SCAN can turn an insulating oxide or halide with moments into a metal.", "r²SCAN can give a metal moments that are too large, or that the real one lacks, and can choose the wrong order."], "structure": {"cell": {"a": 3.914}, "sites": [["Cu", "1a", 0, 0, 0], ["Ac", "1b", 0.5, 0.5, 0.5], ["O", "3d", 0.5, 0, 0]], "relaxed_in": "r²SCAN", "starting_structure": "a calculated one from the Materials Project"}, "values": {"sites": {"Cu": {"Vzz_1e21_V_per_m2": 0.0}, "Ac": {"Vzz_1e21_V_per_m2": 0.0}, "O": {"Vzz_1e21_V_per_m2": 13.3, "asymmetry": 0.0, "Vzz_axis": "along ⟨100⟩ (towards a neighbouring Cu)", "isotope": "17O", "quadrupole_coupling_size_MHz": 8.24, "highest_NQR_line_MHz": 2.47}}}, "ground_state": {"method": "r²SCAN", "program": "dft", "energy_above_hull_meV_per_atom": 0, "magnetic_order": "antiferromagnetic"}, "notes_on_the_results": {"notes": ["Among the atoms of O, Vzz lies along 3 different directions.", "By Löwdin's projections, O's p orbital along the axis of Vzz holds 1.47 electrons, and the two across it 1.73 each on average. These counts move charge from anions to cations, so they compare only between sites with like neighbours, and to about 0.03 electron. In our tests such counts followed large changes of a gradient, but not always those of about 10%."]}, "run_times": {"this_property": ["r²SCAN single point with electric field gradients, 2 runs (10 atoms, spin-polarised): 14 s (12×12×12 k-mesh) and 15 s (15×15×15 k-mesh) on 16 vCPUs (Intel Xeon).", "r²SCAN single point (10 atoms, 9×9×9 k-mesh, spin-polarised): 17 s on 4 vCPUs (Intel Xeon).", "Together these used 8.9 vCPU-minutes."]}}